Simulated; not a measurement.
{"formula": "V2MoFe", "space_group": "P4/mmm", "property": "relaxed structure and formation energy", "method": {"name": "r²SCAN", "program": "dft", "known_error": "On magnetic metals in our tests, it missed measured formation enthalpies by 0.08 eV per atom and volumes by 2% on average. Its competing phases and elements may have used any of our builds. Put on one zero, their energies agreed within 0.13 meV per atom in nine of ten, but about one magnetic run in fifty ended in another state."}, "notes": ["A learned potential took the relaxation's first steps, and DFT finished it. No distortion of lower symmetry was looked for, except any that an order of spins or orbitals brings, so the crystal may be unstable against one.", "The hull is built from a list of measured and predicted phases of these elements, in the same method. Most of those were relaxed by a learned potential and then loosely by DFT, which in a few left the potential's cell as it was.", "In our tests the cohesive energies of 22 transition metals missed by 0.4 eV per atom on average, and a compound carries its elements' errors in proportion.", "The states at the Fermi level are averaged over about 0.1 eV.", "The formation energy is relative to bcc V, bcc Mo and ferromagnetic bcc Fe.", "r²SCAN puts the magnetic metals Cr, Fe and Co too low in energy beside many of their compounds, so one that has been made can seem unstable, most of all where that element is among its competing phases. In our tests, the formation energies of CoSb, Co₂P, Zr₂Co, HfCo₂, FeGe, FeSi and Cr₃Si lay about 0.1 to 0.2 eV per atom above measured ones, but those of Pt's alloys with Cr or Fe (CrPt₃, FePt, FePt₃ and Fe₃Pt) lay about as far below.", "r²SCAN can give a metal moments that are too large, or that the real one lacks, and can choose the wrong order."], "structure": {"cell": {"a": 3.028, "c": 5.908}, "sites": [["V", "2g", 0, 0, 0.2547], ["Mo", "1c", 0.5, 0.5, 0], ["Fe", "1d", 0.5, 0.5, 0.5]], "relaxed_in": "r²SCAN", "before_relaxation": {"source": "a calculated one from the Alexandria database", "space_group": "P4/mmm", "cell": {"a": 3.006, "c": 5.909}, "sites": [["V", "2g", 0, 0, 0.2579], ["Mo", "1c", 0.5, 0.5, 0], ["Fe", "1d", 0.5, 0.5, 0.5]]}}, "values": {"formation_energy_eV_per_atom": -0.078, "energy_above_hull_meV_per_atom": 45, "cohesive_energy_eV_per_atom": 4.99, "band_gap_eV": 0.0, "states_at_fermi_level_per_eV_per_atom": 0.62, "unenhanced_sommerfeld_coefficient_mJ_per_K2_per_mol_of_atoms": 1.45, "density_g_per_cm3": 7.78, "volume_Å3_per_atom": 13.54, "magnetic_order": "ferrimagnetic", "kind_of_order_is_decided_in_this_method": true, "net_moment_μB_per_formula_unit": 0.61, "dimensions_of_bonding": 3, "is_polar": false, "nearest_neighbours_Å": {"V–Fe": 2.59, "V–Mo": 2.62}, "neighbours": {"V": "4 Fe at 2.59 Å, 4 Mo at 2.62 Å and 6 V (1 at 2.90, 1 at 3.01 and 4 at 3.03 Å)", "Mo": "8 V at 2.62 Å, 2 Fe at 2.95 Å and 4 Mo at 3.03 Å", "Fe": "8 V at 2.59 Å, 2 Mo at 2.95 Å and 4 Fe at 3.03 Å"}, "lowest_mixture_of_other_formulas": [{"formula": "V3Mo2", "space_group": "R-3m", "share_of_atoms": 0.625, "formation_energy_eV_per_atom": -0.121, "structure_is_by_analogy": true}, {"formula": "VFe2", "space_group": "I4/mmm", "share_of_atoms": 0.375, "formation_energy_eV_per_atom": -0.127, "structure_is_by_analogy": true}], "energy_above_that_mixture_meV_per_atom": 45}, "notes_on_the_results": {"notes": ["Another structure of this formula, one built by analogy with a form of V₂CrFe, in space group Fm-3m, lies 13 meV per atom below the crystal. That structure has a formation energy of −0.091 eV per atom and 13.5 Å³ per atom, and is listed with 4 atoms in its primitive cell. On its own mesh of k-points, that structure's gap is zero in r²SCAN."]}, "run_times": {"relaxation_and_ground_state": ["The learned potential PET-OMat, first guess at the structure, which DFT may not use (4 atoms): 6 s on 4 vCPUs (AMD EPYC).", "r²SCAN single point (4 atoms, 192 k-points, spin-polarised): 13 s on 4 vCPUs (Intel Xeon).", "r²SCAN relaxation (4 atoms, 810 k-points, spin-polarised, 6 steps): 22 s on 4 vCPUs (Intel Xeon).", "r²SCAN relaxation, 2 runs (spin-polarised, 5 steps): 15 s (8 atoms, 400 k-points) and 20 s (4 atoms, 3,872 k-points) on 16 vCPUs (Intel Xeon).", "r²SCAN single point, 16 runs: from 4 s (4 atoms, 576 k-points, light settings) to 45 s (8 atoms, 864 k-points, spin-polarised) on 4 vCPUs (Intel Xeon), summing to 4.2 min.", "r²SCAN single point with band energies (4 atoms, 3,872 k-points, bands at 342 k-points, spin-polarised): 12 s on 16 vCPUs (Intel Xeon).", "Together these used 32 vCPU-minutes."]}}